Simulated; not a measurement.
{"film": "amorphous In–Ga–Zn oxide (In:Ga:Zn = 4:1:1)", "defect": "one added H", "method": "Plane-wave PAW DFT in VASP 6.6.1, with the potentials In_d, Ga_d_GW, Zn, O and H, at 450 eV, in a periodic amorphous cell of about 72 metal atoms, made self-consistent at the one k-point (¼, ¼, ¼). Each run begins with a rough one in PBEsol, which in a charged cell gives a BRMIX warning, as it starts from neutral atoms. Every run is a single point at a structure that r²SCAN relaxed in our DFT code, in a cell that a learned potential had quenched. A defect's structure is a minimum from a search about one site. It needn't be the lowest there, nor its charge the stable one. The cell has one defect for about 100 O, and a uniform background cancels any charge. Its O are matched to the perfect film's by the least movement, which also names any vacant site, and a distance from the defect is from the nearest of that site and its H. r²SCAN and LAK are meta-GGAs, and HSE06 is a screened hybrid. A shift is a core electron's binding energy, as XPS sees it, less its element's mean in the perfect cell. An initial-state shift has no hole, and is that of the depth of r²SCAN's 1s level, for the metals too. A shift with the hole comes from the cost in total energy of taking an electron from one atom's O 1s, In 3d, Ga 2p or Zn 2p shell and out of the cell, while the valence electrons relax, without spin, and the atoms and the other core electrons are held. That cost less the 1s level's depth is set against its mean over eight O, or two atoms of that metal, drawn at random from the perfect cell, and the difference is added to the initial-state shift. A defect's cell is aligned with the perfect one on the levels of the half of the atoms that lie furthest from the defect. The atoms described are any hydroxyl's O, the nearest metal to any H on metal and, where electrons are trapped, the nearby metal or pair of metals whose spheres gain most s electrons in r²SCAN. Beside an H, those must also match the metals that hold the electrons in our DFT code. If that leaves no O or no metal, the most changed one is added, which is that within 4 Å whose 1s level the defect moves most, up or down. In, Ga and Zn count as bonded to O within 2.65, 2.35 and 2.5 Å, and to H within 2.45, 2.2 and 2.25, and H to O within 1.3.", "film's_making": "The film is modelled by 7 cubic, periodic and stoichiometric cells of 174 atoms, with no surface and no hydrogen of their own. A learned potential cooled each from a melt, at 10 K/ps from 1,900 to 700 K, at no pressure. 1 more of this film's cells was dropped for beginning to crystallise. r²SCAN relaxed the cells to zero pressure, though a cube keeps a shear stress of about 1 GPa, and aged them: it put a vacancy (neutral, and +2) or a proton at each O, or a hydride beside each metal atom, relaxed, undid that and relaxed again, and kept any form that was over 0.04 eV lower with no O–O or metal–metal bond. A wider search can still find lower ones. A sputtered or ALD film isn't made so, and its structure may differ.", "known_errors": "An initial-state shift can have the wrong sign beside a defect: in our first 450 or so defects, r²SCAN's hole added 0.4 to 1.0 eV at a hydroxyl, and took 0.3 to 1.0 eV from a metal with trapped electrons, 0.2 ± 0.1 from a hydride's metal and 0.1 ± 0.2 from an O beside a vacancy. Beside a charged defect that was alone, with no free carriers, the shifts would be roughly 0.2 eV higher for each positive charge and lower for each negative one, which can be 100% of them, and that isn't added. The few drawn atoms leave the zero of the shifts with a hole unsure by about 0.04 eV, or 8% of a shift of 0.5 eV. In five defects' cells, a cutoff of 600 eV or four k-points moved r²SCAN's shifts by at most 0.01 eV, or 2% of their mean size. Between gases, such shifts were within about 5% of those of PySCF with all electrons, though each metal had only two or three gases. No larger cell was tried, and no second code has repeated a film.", "lab_check": "Against hydroxyls' measured O 1s shifts in eight crystalline hydroxides and oxyhydroxides, r²SCAN's were 14% (0.16 eV) off on average, mostly too small, which passes our bar of 25%. LAK's and HSE06's were 12% off. In amorphous InGaZnO₄, ZnGa₂O₄ and ZnAl₂O₄, seven separations of O 1s from a metal's line, less the same in that metal's own oxide, were 92% (0.23 eV) off in r²SCAN, which misses that bar, though the sources themselves scatter by 0.1 to 0.3 eV. The shifts of metal–metal bonds in GaSe and InSe had the right sign and were 33% too small, but are too few for a test. No shift at a vacancy or a hydride was checked.", "series": "XPS shifts: added H atoms in amorphous In–Ga–Zn oxide (In:Ga:Zn = 4:1:1)", "cell": {"name": "cell 5, site 151", "atoms_with_no_defect": "In48 Ga12 Zn12 O102", "side_Å": 13.17, "film's_density_g/cm³": 6.37}, "charge": "−1", "hydrogen_is": "H on metal", "atoms_within_4_Å_of_the_defect_or_described_below,_by_their_numbers_in_this_cell,_xyz_in_Å": "H 174: 0.00 0.00 0.00; Zn 64: 0.55 1.39 -0.43; In 27: 1.15 -1.66 -1.21; O 144: -1.74 -0.70 1.88; O 73: -1.25 -1.75 -1.58; O 108: 0.76 -0.18 -2.59; O 110: 0.58 -2.56 0.71; O 86: 2.60 -0.87 0.05; O 163: -0.88 2.64 0.37; Ga 51: -0.36 -0.20 2.91; In 38: -2.27 -1.88 0.28; In 35: -2.38 1.32 1.25; O 168: 1.82 2.31 1.01; O 143: 1.57 -0.11 2.76; O 151: -3.17 -0.03 -0.26; In 37: -1.40 -0.17 -2.89; O 90: 1.11 2.77 -1.63; O 136: -0.81 1.58 2.95; In 19: 2.20 -1.94 1.83; O 132: -1.98 1.78 -2.53; Ga 56: 0.34 3.50 1.59; Ga 49: 3.88 0.44 0.00", "about_this_form": ["This form came from a search for H on metal, which usually isn't the lowest at this charge: in r²SCAN a hydroxyl beside a metal–metal bond is often lower."], "atoms": [{"line": "O 1s of atom 86", "is": "the most changed O within 4 Å", "neighbours_(and_how_many_O_each_metal_has)": "Ga at 1.83 Å (4 O), In at 2.08 Å (6 O), In at 2.12 Å (5 O)", "from_the_defect_Å": 2.74, "in_the_perfect_film": "Ga at 1.87 Å (4 O), Zn at 2.06 Å (5 O), In at 2.15 Å (6 O), In at 2.15 Å (5 O)", "moved_from_there_Å": 0.84, "initial-state_shift_in_r²SCAN_eV": -0.34, "of_which_the_change_from_the_perfect_film_eV": -0.68, "shift_with_the_hole_eV": {"r²SCAN": -0.14, "LAK": -0.13, "HSE06": -0.16}}, {"line": "Zn 2p of atom 64", "is": "the nearest metal to an H on metal", "neighbours": "O at 1.92, 2.06 and 2.13 Å; H at 1.56 Å; nearest metal Ga at 2.93 Å", "from_the_defect_Å": 1.56, "in_the_perfect_film": "O at 1.94, 2.06, 2.07, 2.20 and 2.20 Å; nearest metal Ga at 3.00 Å", "moved_from_there_Å": 0.32, "initial-state_shift_in_r²SCAN_eV": 0.28, "of_which_the_change_from_the_perfect_film_eV": 0.25, "shift_with_the_hole_eV": {"r²SCAN": -0.17, "LAK": -0.18, "HSE06": -0.25}}], "other_atoms_within_4_Å": {"columns": "the atom (and its neighbours), its distance from the defect in Å, its initial-state shift in r²SCAN, and the change in that from the perfect film, in eV", "rows": ["In 27 (6 O and 1 H, was 6 O) 2.35 -0.18 -0.17", "O 144 (In2Ga) 2.66 -0.25 -0.16", "O 73 (In4) 2.67 0.06 -0.11", "O 108 (In3, was In3Zn) 2.70 -0.53 -0.36", "O 110 (In2Ga) 2.72 0.04 -0.05", "O 163 (In2GaZn) 2.81 -0.21 -0.38", "Ga 51 (4 O) 2.94 0.07 0.04", "In 38 (5 O) 2.96 0.10 0.07", "In 35 (6 O) 2.99 -0.13 0.02", "O 168 (In2GaZn) 3.11 -0.08 0.28", "O 143 (In3Ga) 3.18 0.71 -0.14", "O 151 (In2Ga) 3.18 -0.45 -0.12", "In 37 (5 O) 3.21 -0.11 -0.01", "O 90 (In2Zn) 3.40 -0.51 0.09", "O 136 (InGaZn, was InGaZn2) 3.44 -0.12 -0.11", "In 19 (5 O) 3.46 0.27 -0.39", "O 132 (In3) 3.67 -0.23 0.02", "Ga 56 (5 O) 3.86 0.15 -0.05", "Ga 49 (4 O) 3.91 -0.34 -0.27"]}, "initial-state_shifts_in_r²SCAN_of_the_cell's_102_O": {"mean_change_from_the_perfect_film_of_the_12_within_4_Å_eV": -0.14, "greatest_eV": {"here": 0.71, "at_the_same_sites_in_the_perfect_film": 0.86}, "number_over_+0.8_eV": {"here": 0, "at_the_same_sites_in_the_perfect_film": 1}}, "rough_addition_to_the_shifts_beside_the_defect_if_it_were_alone,_with_no_background_or_free_carriers,_as_a_point_charge_in_the_film's_calculated_static_permittivity_eV": -0.18, "mean_seconds_for_one_hole_on_16_vCPUs,_with_the_last_two_starting_from_r²SCAN's_orbitals": {"the start in PBEsol": 266, "r²SCAN": 376, "LAK": 521, "HSE06": 2576}, "run_times": ["r²SCAN ground state, with core levels and field gradients, in VASP, 2 runs (174 to 175 atoms): 583 to 697 s each on 16 vCPUs (AMD EPYC).", "single points with a core hole in r²SCAN, then LAK, then HSE06, in VASP, 2 runs (175 atoms): 2,634 to 4,845 s each on 16 vCPUs (AMD EPYC).", "LAK ground state, with core levels and field gradients, in VASP (175 atoms): 847 s on 16 vCPUs (AMD EPYC).", "HSE06 ground state, with core levels and field gradients, in VASP (175 atoms): 2,675 s on 16 vCPUs (Intel Xeon)."]}